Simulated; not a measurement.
{"formula": "La3ZnO", "space_group": "Imma", "property": "surface energy and work function", "of": {"face": "(1 0 1)", "terminations": ["La, with La2O2 at 0.36 Å beneath it as cut", "La2Zn2, with La at 2.13 Å beneath it as cut"]}, "method": {"name": "r²SCAN+rVV10 on a slab", "program": "dft", "known_error": "In our r²SCAN tests, work functions were 0.2 eV too low on average and up to 0.7 (37 faces of 16 crystals), and five elements' mean surface energies within 21% of measurement; compounds' are untested."}, "notes": ["The surface stress is rough: in our test on one face of a metal, it went from 0.8 to 1.9 N/m with the mesh and the thickness.", "The cut breaks 16.0 La–La (3.53 to 3.59 Å), 14.0 La–Zn (3.06 to 3.82 Å) and 4.0 La–O (2.52 Å) bonds per nm², for the two new faces together.", "The slab's two sides differ, so its energy and stress are their means, and any pair of numbers is in the order of the terminations.", "The slab is bare and stoichiometric. A learned potential (PET-OMat) chose its cut and starting positions, from which r²SCAN+rVV10 relaxed it, with its middle held. A reconstruction may have been missed, and no other thickness was tried."], "values": {"mean_surface_energy_J_per_m2": 1.04, "work_function_eV": [2.88, 2.48], "mean_tensile_surface_stress_averaged_over_directions_N_per_m": 1.1, "outer_atoms_move_out_from_slab_middle_A": [{"La": 0.15}, {"Zn": -0.52, "La": -0.03}]}, "structure": {"cell": {"a": 7.172, "b": 9.995, "c": 6.932}, "sites": [["La", "4e", 0, 0.25, 0.072], ["La", "8g", 0.25, 0.5342, 0.25], ["Zn", "4e", 0, 0.25, 0.513], ["O", "4a", 0, 0, 0]], "relaxed_in": "r²SCAN+rVV10", "starting_structure": "a calculated one from the Alexandria database", "slab": {"atoms": 30, "thickness_A": 15.0, "surface_cell": {"a": 7.06, "b": 7.06, "gamma": 90.1}}}, "ground_state": {"method": "r²SCAN+rVV10", "program": "dft", "energy_above_hull_meV_per_atom": 14, "magnetic_order": "none"}, "run_times": {"this_property": ["The learned potential PET-OMat, first guess at the structure, which DFT may not use (10 atoms): 9 s on 4 vCPUs (AMD EPYC).", "The learned potential PET-OMat, screening and relaxations of candidate slabs, 3 runs (at most 112 atoms): from 83 s (1 face) to 5.4 min (12 faces) on 16 vCPUs (AMD EPYC), summing to 8.8 min.", "r²SCAN+rVV10 relaxation in a fixed cell, 5 runs (cell with vacuum): from 86 s (30 atoms, 36 k-points, 6 steps) to 3.4 min (60 atoms, 18 k-points, 9 steps) on 16 vCPUs, summing to 12 min.", "r²SCAN+rVV10 single point, 8 runs: from 31 s (10 atoms, 768 k-points) to 4.1 min (60 atoms, 40 k-points, cell with vacuum) on 16 vCPUs, summing to 15 min.", "r²SCAN+rVV10 single point, 2 runs (10 atoms): 59 s (896 k-points) and 2.3 min (768 k-points) on 4 vCPUs (Intel Xeon).", "Together these used 9.9 vCPU-hours.", "These runs were for 5 cuts of its faces together."]}}